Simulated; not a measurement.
{"formula": "Ni2CrS4", "space_group": "Imma", "property": "Bader charges", "method": {"name": "r²SCAN, with Bader's analysis of the density", "program": "our DFT code", "known_error": "In our tests on over 100 crystals, our DFT code's and VASP's mean charges of an element differed by 0.01 e in the median, and by about 0.3 e at most, in perchlorates, where our DFT code's match a calculation with all the electrons."}, "notes": ["Sites are numbered by element in the order of the structure's list, and are given only where an element's atoms differ by 0.05 e or more.", "A Bader charge is not an oxidation state: in a salt it's usually smaller, and in an alloy it also counts how the atoms share the space.", "Our own script averages the atoms' charges, and gives any maximum of the density on a bond between two like atoms of a non-metal or metalloid to those atoms.", "Electrons between the atoms, as in an electride, count as an atom's unless the density has a maximum there.", "The remaining notes are on the crystal's structure and ground state.", "Without a U, r²SCAN can turn an insulating sulfide or selenide with moments into a metal, as r²SCAN did GaV₄S₈ in our tests, though most such metals had no gap in HSE06 either.", "r²SCAN can give a metal moments that are too large, or that the real one lacks, and can choose the wrong order."], "values": {"mean_charges_e": {"Ni": 0.72, "Cr": 1.39, "S": -0.71}, "charges_of_unlike_sites_e": {"Ni1": 0.78, "Ni2": 0.67, "S1": -0.76, "S2": -0.66}, "mean_basin_volumes_Å3": {"Ni": 11.1, "Cr": 9.2, "S": 20.0}}, "structure": {"cell": {"a": 6.744, "b": 6.859, "c": 9.64}, "sites": [["Ni", "4a", 0, 0, 0], ["Ni", "4e", 0, 0.25, 0.6256], ["Cr", "4c", 0.25, 0.25, 0.25], ["S", "8h", 0, 0.0099, 0.2403], ["S", "8i", 0.2353, 0.25, 0.0046]], "relaxed_in": "r²SCAN", "starting_structure": "a calculated one from the Alexandria database"}, "ground_state": {"method": "r²SCAN", "program": "our DFT code", "energy_above_hull_meV_per_atom": 20, "magnetic_order": "ferrimagnetic"}, "run_times": {"this_property": ["Our DFT code, r²SCAN single point with Bader charges (14 atoms, 400 k-points, spin-polarised): 59 s on 16 vCPUs (AMD EPYC)."]}}